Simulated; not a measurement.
{"formula": "Ti2PdAl", "space_group": "Cmmm", "property": "relaxed structure and formation energy", "method": {"name": "r²SCAN", "program": "dft", "known_error": "On alloys and other crystals with few anions or none in our tests, it missed measured formation enthalpies by 0.05 eV per atom and volumes by 1.5% on average. Its competing phases and elements may have used any of our builds. Put on one zero, their energies agreed within 0.13 meV per atom in nine of ten, but about one magnetic run in fifty ended in another state."}, "notes": ["A learned potential took the relaxation's first steps, and DFT finished it. No distortion of lower symmetry was looked for, except any that an order of spins or orbitals brings, so the crystal may be unstable against one.", "The hull is built from a list of measured and predicted phases of these elements, in the same method. Most of those were relaxed by a learned potential and then loosely by DFT, which in a few left the potential's cell as it was.", "In our tests the cohesive energies of 22 transition metals missed by 0.4 eV per atom on average, and a compound carries its elements' errors in proportion.", "The states at the Fermi level are averaged over about 0.1 eV.", "The formation energy is relative to ω-Ti (lower in r²SCAN than its usual form), fcc Pd (ferromagnetic in r²SCAN, unlike the real metal; the moments lower that metal by about 10 meV per Pd atom) and fcc Al.", "Our list of phases has no other structure of this formula, so none was compared.", "r²SCAN can give a metal moments that are too large, or that the real one lacks, and can choose the wrong order."], "caution": "Some of these results are doubtful; see the notes after them.", "values": {"formation_energy_eV_per_atom": -0.5, "energy_above_hull_meV_per_atom": 47, "cohesive_energy_eV_per_atom": 4.77, "band_gap_eV": 0.0, "states_at_fermi_level_per_eV_per_atom": 0.63, "unenhanced_sommerfeld_coefficient_mJ_per_K2_per_mol_of_atoms": 1.48, "density_g_per_cm3": 6.01, "volume_Å3_per_atom": 15.83, "magnetic_order": "antiferromagnetic", "kind_of_order_is_decided_in_this_method": false, "net_moment_μB_per_formula_unit": 0.0, "dimensions_of_bonding": 3, "is_polar": false, "nearest_neighbours_Å": {"Pd–Al": 2.77, "Ti–Ti": 2.77}, "neighbours": {"Ti": "4 Ti (2 at 2.77 and 2 at 2.84 Å), 4 Pd at 2.83 Å and 4 Al at 2.83 Å [cuboctahedron]", "Pd": "2 Al at 2.77 Å, 8 Ti at 2.83 Å and 2 Pd at 2.84 Å [cuboctahedron]", "Al": "2 Pd at 2.77 Å, 8 Ti at 2.83 Å and 2 Al at 2.84 Å [cuboctahedron]"}, "lowest_mixture_of_other_formulas": [{"formula": "TiPdAl", "space_group": "P6_3/mmc", "share_of_atoms": 0.562, "formation_energy_eV_per_atom": -0.691, "structure_is_by_analogy": true}, {"formula": "Ti3Al", "space_group": "P6_3/mmc", "share_of_atoms": 0.25, "formation_energy_eV_per_atom": -0.296, "structure_is_from": "the Materials Project"}, {"formula": "Ti2Pd", "space_group": "I4/mmm", "share_of_atoms": 0.188, "formation_energy_eV_per_atom": -0.453, "structure_is_from": "the Materials Project"}], "energy_above_that_mixture_meV_per_atom": 47}, "structure": {"cell": {"a": 5.542, "b": 8.048, "c": 2.84}, "sites": [["Ti", "4e", 0.25, 0.25, 0], ["Pd", "2c", 0.5, 0, 0.5], ["Al", "2d", 0, 0, 0.5]], "relaxed_in": "r²SCAN", "before_relaxation": {"source": "a calculated one from the Alexandria database", "space_group": "Cmmm", "cell": {"a": 5.44, "b": 8.144, "c": 2.866}, "sites": [["Ti", "4e", 0.25, 0.25, 0], ["Pd", "2c", 0.5, 0, 0.5], ["Al", "2d", 0, 0, 0.5]]}}, "notes_on_the_results": {"notes": ["The magnetic order is undecided, since the lowest states are too close to rank with confidence."]}, "run_times": {"relaxation_and_ground_state": ["The learned potential PET-MAD, first guess at the structure, which DFT may not use (4 atoms): 9 s on 4 vCPUs (AMD EPYC).", "r²SCAN single point, 10 runs: from 8 s (4 atoms, 540 k-points, light settings) to 29 s (8 atoms, 288 k-points, spin-polarised, light settings) on 4 vCPUs (Intel Xeon), summing to 2.6 min.", "r²SCAN single point, 6 runs (spin-polarised): from 15 s (16 atoms, 147 k-points, light settings) to 79 s (16 atoms, 816 k-points) on 16 vCPUs (Intel Xeon), summing to 3.4 min.", "r²SCAN relaxation, 6 runs (spin-polarised): from 16 s (4 atoms, 600 k-points, 5 steps) to 41 s (8 atoms, 1,632 k-points, 4 steps) on 16 vCPUs (Intel Xeon), summing to 3.0 min.", "r²SCAN single point, 2 runs (8 atoms, spin-polarised, light settings): 41 s (294 k-points) and 61 s (288 k-points) on 4 vCPUs (Intel Xeon).", "r²SCAN single point with band energies (8 atoms, 1,632 k-points, bands at 310 k-points, spin-polarised): 55 s on 16 vCPUs (Intel Xeon).", "Together these used 2.2 vCPU-hours."]}}